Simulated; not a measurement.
{"formula": "HfIrPtZn", "space_group": "F-43m", "property": "relaxed structure and formation energy", "method": {"name": "r²SCAN", "program": "our DFT code", "known_error": "On alloys and other crystals with few anions or none in our tests, it missed measured formation enthalpies by 0.05 eV per atom and volumes by 1.5% on average. Its competing phases and elements may have used any of our builds. Put on one zero, their energies agreed within 0.13 meV per atom in nine of ten, but about one magnetic run in fifty ended in another state."}, "notes": ["A learned potential took the relaxation's first steps, and DFT finished it. No distortion of lower symmetry was looked for, except any that an order of spins or orbitals brings, so the crystal may be unstable against one.", "The values with spin–orbit coupling rest on a further run, with no atom moved. All the others leave it out. In our tests on six compounds, our DFT code and VASP differed by 0.01 eV per atom on average in the coupling's effect on the formation energy.", "The hull is built from a list of measured and predicted phases of these elements, in the same method. Most of those were relaxed by a learned potential and then loosely by DFT, which in a few left the potential's cell as it was.", "In our tests the cohesive energies of 22 transition metals missed by 0.4 eV per atom on average, and a compound carries its elements' errors in proportion.", "The states at the Fermi level are averaged over about 0.1 eV.", "The formation energy is relative to hcp Hf, fcc Ir, fcc Pt and hcp Zn.", "Our list of phases has no other structure of this formula, so none was compared."], "values": {"formation_energy_eV_per_atom": -0.81, "energy_above_hull_meV_per_atom": 87, "cohesive_energy_eV_per_atom": 5.97, "band_gap_eV": 0.0, "states_at_fermi_level_per_eV_per_atom": 0.51, "unenhanced_sommerfeld_coefficient_mJ_per_K2_per_mol_of_atoms": 1.21, "density_g_per_cm3": 16.5, "volume_Å3_per_atom": 15.88, "magnetic_order": "none", "formation_energy_with_spin_orbit_eV_per_atom": -0.794, "band_gap_with_spin_orbit_eV": 0.0, "states_at_fermi_level_with_spin_orbit_per_eV_per_atom": 0.57, "dimensions_of_bonding": 3, "is_polar": false, "nearest_neighbours_Å": {"Hf–Ir": 2.74, "Hf–Pt": 2.74, "Ir–Zn": 2.74}, "neighbours": {"Hf": "4 Ir at 2.74 Å, 4 Pt at 2.74 Å and 6 Zn at 3.17 Å", "Ir": "4 Zn at 2.74 Å, 4 Hf at 2.74 Å and 6 Pt at 3.17 Å", "Pt": "4 Hf at 2.74 Å, 4 Zn at 2.74 Å and 6 Ir at 3.17 Å", "Zn": "4 Ir at 2.74 Å, 4 Pt at 2.74 Å and 6 Hf at 3.17 Å"}, "lowest_mixture_of_other_formulas": [{"formula": "HfIr2Zn", "space_group": "Fm-3m", "share_of_atoms": 0.5, "formation_energy_eV_per_atom": -0.802, "structure_is_from": "the Materials Project"}, {"formula": "HfPt2Zn", "space_group": "Pmmn", "share_of_atoms": 0.5, "formation_energy_eV_per_atom": -0.991, "structure_is_from": "OQMD"}], "energy_above_that_mixture_meV_per_atom": 87}, "structure": {"cell": {"a": 6.334}, "sites": [["Hf", "4a", 0, 0, 0], ["Ir", "4c", 0.25, 0.25, 0.25], ["Pt", "4d", 0.75, 0.75, 0.75], ["Zn", "4b", 0.5, 0.5, 0.5]], "relaxed_in": "r²SCAN", "before_relaxation": {"source": "a calculated one from the Alexandria database", "space_group": "F-43m", "cell": {"a": 6.381}, "sites": [["Hf", "4a", 0, 0, 0], ["Ir", "4c", 0.25, 0.25, 0.25], ["Pt", "4d", 0.75, 0.75, 0.75], ["Zn", "4b", 0.5, 0.5, 0.5]]}}, "notes_on_the_results": {"notes": ["No lower state came from starting with parallel or opposed spins."]}, "run_times": {"relaxation_and_ground_state": ["The learned potential PET-MAD, first guess at the structure, which DFT may not use (4 atoms): 12 s on 4 vCPUs (AMD EPYC).", "Our DFT code, r²SCAN single point, 12 runs: from 4 s (4 atoms, 8×8×8 k-mesh, light settings) to 16 s (8 atoms, 256 k-points, spin-polarised, light settings) on 4 vCPUs (Intel Xeon), summing to 1.9 min.", "Our DFT code, r²SCAN relaxation, 2 runs (4 atoms, 4 steps): 16 s (9×9×9 k-mesh) and 34 s (15×15×15 k-mesh) on 4 vCPUs (Intel Xeon).", "Our DFT code, r²SCAN single point with band energies (4 atoms, 9×9×9 k-mesh, bands at 132 k-points): 14 s on 4 vCPUs (Intel Xeon).", "Our DFT code, r²SCAN single point with density of states (4 atoms, 13×13×13 k-mesh): 9 s on 4 vCPUs (Intel Xeon).", "Our DFT code, r²SCAN+SOC single point with density of states (4 atoms, 13×13×13 k-mesh): 15 s on 16 vCPUs (Intel Xeon).", "Together these used 17 vCPU-minutes."]}}